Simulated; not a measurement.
{"formula": "Pd6Zn2B", "space_group": "Fm-3m", "property": "electric field gradients and quadrupole couplings", "method": {"name": "r²SCAN", "program": "our DFT code", "known_error": "In our tests on 74 crystals, 83 quadrupole couplings of various elements lay typically 10% from the measured ones, and within 25% four times in five, though small ones can be far off."}, "notes": ["The gradients are for atoms at rest. Vzz is the tensor's principal value of largest size. A coupling is the size of eQVzz/h, for the isotope's tabulated quadrupole moment Q (Stone, IAEA, INDC(NDS)-0833, 2021).", "The gradient at Pd is what is left of large parts that cancel. In our repeats of gradients over 0.3 × 10²¹ V/m² that passed our other checks, our DFT code's and VASP's sizes differed by over a quarter at 3 of 36 sites of Pd and 12 of 55 of Pt."], "values": {"sites": {"Pd": {"Vzz_1e21_V_per_m2": -2.36, "asymmetry": 0.0, "Vzz_axis": "along ⟨100⟩ (towards a neighbouring B)", "isotope": "105Pd", "quadrupole_coupling_size_MHz": 37.7, "highest_NQR_line_MHz": 11.3}, "Zn": {"Vzz_1e21_V_per_m2": 0.0}, "B": {"Vzz_1e21_V_per_m2": 0.0}}}, "structure": {"cell": {"a": 7.966}, "sites": [["Pd", "24e", 0.2561, 0, 0], ["Zn", "8c", 0.25, 0.25, 0.25], ["B", "4a", 0, 0, 0]], "relaxed_in": "r²SCAN", "starting_structure": "a calculated one from the Alexandria database"}, "ground_state": {"method": "r²SCAN", "program": "our DFT code", "energy_above_hull_meV_per_atom": 2, "magnetic_order": "none"}, "notes_on_the_results": {"notes": ["Among the atoms of Pd, Vzz lies along 3 different directions.", "By Löwdin's projections, Pd's d orbitals hold 9.38 electrons, and dxy + dx²−y² − (dxz + dyz)/2 − dz² is +0.22, with z along the axis of Vzz. These counts move charge from anions to cations, so they compare only between sites with like neighbours, and to about 0.03 electron. A positive imbalance makes Vzz more positive, but uneven p orbitals, which aren't counted, often outweigh it."]}, "run_times": {"this_property": ["Our DFT code, r²SCAN single point with electric field gradients, 2 runs (9 atoms): 15 s (12×12×12 k-mesh) and 23 s (15×15×15 k-mesh) on 4 vCPUs (AMD EPYC).", "Our DFT code, r²SCAN single point (9 atoms, 9×9×9 k-mesh): 11 s on 4 vCPUs (AMD EPYC).", "Together these used 3.3 vCPU-minutes."]}}